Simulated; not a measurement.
{"formula": "CsEuBr3", "space_group": "Pnma", "property": "relaxed structure and formation energy", "method": {"name": "r²SCAN+rVV10", "program": "dft", "known_error": "On compounds with a large volume per atom in our tests, it missed measured formation enthalpies by 0.06 eV per atom and volumes by 1.7% on average. Its competing phases and elements may have used any of our builds. Put on one zero, their energies agreed within 0.13 meV per atom in nine of ten, but about one magnetic run in fifty ended in another state."}, "notes": ["The hull is built from a list of measured and predicted phases of these elements, in the same method. Most of those were relaxed by a learned potential and then loosely by DFT, which in a few left the potential's cell as it was.", "A label such as Br1 counts that element's sites, in the structure's order.", "The formation energy is relative to bcc Cs, distorted bcc Eu (antiferromagnetic in r²SCAN+rVV10) and solid Br₂.", "r²SCAN can make the volume of a compound of divalent Eu 5% too small.", "r²SCAN+rVV10 can choose the wrong magnetic order, or give one to a crystal that really has none."], "caution": "Some of these results are doubtful; see the notes after them.", "values": {"formation_energy_eV_per_atom": -2.226, "energy_above_hull_meV_per_atom": 19, "cohesive_energy_eV_per_atom": 3.75, "band_gap_eV": 1.34, "gap_is_direct": true, "least_direct_gap_eV": 1.34, "density_g_per_cm3": 4.46, "volume_Å3_per_atom": 39.08, "magnetic_order": "ferromagnetic", "kind_of_order_is_decided_in_this_method": false, "net_moment_μB_per_formula_unit": 7.0, "dimensions_of_bonding": 3, "is_polar": false, "nearest_neighbours_Å": {"Eu–Br": 2.97, "Cs–Br": 3.62}, "neighbours": {"Cs": "9 Br (8 at 3.62 to 3.94 and 1 at 4.44 Å) [1 more Br at 4.80 Å]", "Eu": "6 Br (2 at 2.97 and 4 at 2.98 Å) [EuBr₆ octahedron]", "Br1": "2 Eu at 2.97 Å (159° apart) and 3 Cs (1 at 3.65, 1 at 3.66 and 1 at 4.44 Å)", "Br2": "2 Eu at 2.98 Å (152° apart) and 3 Cs (1 at 3.62, 1 at 3.92 and 1 at 3.94 Å)"}, "lowest_mixture_of_other_formulas": [{"formula": "CsEu2Br5", "space_group": "P2_1/c", "share_of_atoms": 0.8, "formation_energy_eV_per_atom": -2.291, "structure_is_by_analogy": true}, {"formula": "CsBr", "space_group": "Pm-3m", "share_of_atoms": 0.2, "formation_energy_eV_per_atom": -2.06, "structure_is_from": "the Materials Project"}], "energy_above_that_mixture_meV_per_atom": 19}, "measured": ["Measured at 299 K: a = 8.303 Å, b = 11.785 Å and c = 8.242 Å (Ehrenberg et al., Acta Crystallographica B, 2007; COD 2102806). The relaxed volume is 3.1% smaller. In the measured cell, the relaxed fractional coordinates put every atom within 0.25 Å of its measured place.", "The measured optical gap is 2.9 eV, at an unstated temperature, by diffuse reflectance, on a powder, taken here to be of the form with space group Pnma (Straus et al., arXiv:2207.14330, 2022).", "The measured magnetic order is antiferromagnetic, by magnetic susceptibility and heat capacity, on a polycrystal, at low temperature (Straus et al., arXiv:2207.14330, 2022).", "The measured Néel temperature is 2 K, by magnetic susceptibility and heat capacity, on a polycrystal (Straus et al., arXiv:2207.14330, 2022).", "The measured Weiss temperature is −4.57 K, from the magnetic susceptibility, on a powder or polycrystal (Straus et al., arXiv:2207.14330, 2022).", "A real order can be non-collinear, or repeat over a longer distance than any of the few arrangements that are calculated.", "Measured: optical gap 2.9 eV (powder, diffuse reflectance).", "Measured: volume 40.32 Å³/atom (299 K, diffraction)."], "structure": {"cell": {"a": 8.345, "b": 11.693, "c": 8.01}, "sites": [["Cs", "4c", 0.0612, 0.25, 0.4818], ["Eu", "4a", 0, 0, 0], ["Br", "4c", 0.4924, 0.25, 0.5681], ["Br", "8d", 0.1998, 0.5352, 0.6959]], "relaxed_in": "r²SCAN+rVV10", "before_relaxation": {"source": "a measured one from the Crystallography Open Database", "space_group": "Pnma", "cell": {"a": 8.303, "b": 11.785, "c": 8.242}, "sites": [["Cs", "4c", 0.0336, 0.25, 0.4925], ["Eu", "4a", 0, 0, 0], ["Br", "4c", 0.4916, 0.25, 0.5557], ["Br", "8d", 0.2061, 0.5289, 0.7048]]}}, "notes_on_the_results": {"notes": ["DFT reaches this structure both by itself and after a learned potential has taken the relaxation's first steps. No distortion of lower symmetry was looked for, except any that an order of spins or orbitals brings, so the crystal may be unstable against one.", "Through its 6 Br, Eu shares corners with 6 Eu (Eu–Br–Eu 152 to 159°). That count leaves out Cs.", "Another structure of this formula, one built by analogy with a form of CsSrBr₃, in space group Cmcm, lies 4 meV per atom below the crystal, which counts as a tie, and its volume is about 4% smaller.", "The magnetic order is undecided, since the lowest states are too close to rank with confidence.", "The gap depends on the order: in r²SCAN+rVV10 and on the same k-points, another state, with opposed spins and no net moment, has a gap that is 0.08 eV wider.", "The band gap is direct, at Γ. Both edges of the gap belong to the majority spin. r²SCAN puts europium's filled 4f states too high, so the real gap may be much wider than r²SCAN's."]}, "run_times": {"relaxation_and_ground_state": ["r²SCAN+rVV10 single point, 13 runs (spin-polarised): from 11 s (20 atoms, 18 k-points, light settings) to 25 s (40 atoms, 9 k-points, light settings) on 16 vCPUs (AMD EPYC), summing to 3.6 min.", "r²SCAN+rVV10 relaxation, 6 runs (spin-polarised): from 13 s (20 atoms, 8 k-points, 4 steps) to 66 s (40 atoms, 32 k-points, 2 steps) on 16 vCPUs (AMD EPYC), summing to 3.3 min.", "r²SCAN+rVV10 single point with band energies, 2 runs (20 atoms, 64 k-points, spin-polarised): 25 s (bands at 4 k-points) and 44 s (bands at 47 k-points) on 16 vCPUs (AMD EPYC).", "Together these used 2.2 vCPU-hours."]}}